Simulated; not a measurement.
{"formula": "WMoSe3S", "space_group": "P3m1", "property": "relaxed structure and formation energy", "method": {"name": "r²SCAN+rVV10", "program": "our DFT code", "known_error": "On layered crystals in our tests, it missed measured formation enthalpies by 0.08 eV per atom and volumes by 1.9% on average. Its competing phases and elements may have used any of our builds. Put on one zero, their energies agreed within 0.13 meV per atom in nine of ten, but about one magnetic run in fifty ended in another state."}, "notes": ["A learned potential took the relaxation's first steps, and DFT finished it. No distortion of lower symmetry was looked for, except any that an order of spins or orbitals brings, so the crystal may be unstable against one.", "The values with spin–orbit coupling rest on a further run, with no atom moved. All the others leave it out. In our tests on six compounds, our DFT code and VASP differed by 0.01 eV per atom on average in the coupling's effect on the formation energy.", "The hull is built from a list of measured and predicted phases of these elements, in the same method. Most of those were relaxed by a learned potential and then loosely by DFT, which in a few left the potential's cell as it was.", "In our tests the cohesive energies of 22 transition metals missed by 0.4 eV per atom on average, and a compound carries its elements' errors in proportion.", "A label such as W1 counts that element's sites, in the structure's order.", "The formation energy is relative to bcc W, bcc Mo, trigonal Se and orthorhombic S₈."], "caution": "Some of these results are doubtful; see the notes after them.", "values": {"formation_energy_eV_per_atom": -0.735, "energy_above_hull_meV_per_atom": 26, "cohesive_energy_eV_per_atom": 5.0, "band_gap_eV": 0.36, "gap_is_direct": false, "least_direct_gap_eV": 0.5, "density_g_per_cm3": 7.6, "volume_Å3_per_atom": 19.98, "magnetic_order": "none", "formation_energy_with_spin_orbit_eV_per_atom": -0.721, "band_gap_with_spin_orbit_eV": 0.3, "least_direct_gap_with_spin_orbit_eV": 0.3, "dimensions_of_bonding": 2, "is_polar": true, "nearest_neighbours_Å": {"Mo–S": 2.43, "Mo–Se": 2.52, "W–Se": 2.52}, "neighbours": {"W1 and W2": "6 Se at 2.52 Å and 6 W at 3.27 Å [WSe₆ trigonal prism]", "Mo1": "6 S at 2.43 Å and 6 Mo at 3.27 Å [MoS₆ trigonal prism]", "Mo2": "6 Se at 2.52 Å and 6 Mo at 3.27 Å [MoSe₆ trigonal prism]", "Se1, Se2, Se5 and Se6": "3 W at 2.52 Å", "Se3 and Se4": "3 Mo at 2.52 Å", "S1 and S2": "3 Mo at 2.43 Å"}, "lowest_mixture_of_other_formulas": [{"formula": "MoSe2", "space_group": "R3m", "share_of_atoms": 0.375, "formation_energy_eV_per_atom": -0.754, "structure_is_from": "the Materials Project"}, {"formula": "W2MoSe6", "space_group": "Cmcm", "share_of_atoms": 0.375, "formation_energy_eV_per_atom": -0.663, "structure_is_from": "our own calculations"}, {"formula": "WS2", "space_group": "P6_3/mmc", "share_of_atoms": 0.25, "formation_energy_eV_per_atom": -0.916, "structure_is_from": "the Materials Project"}], "energy_above_that_mixture_meV_per_atom": 26}, "structure": {"cell": {"a": 3.269, "c": 25.915}, "sites": [["W", "1a", 0, 0, 0], ["W", "1b", "1/3", "2/3", 0.2548], ["Mo", "1a", 0, 0, 0.5003], ["Mo", "1b", "1/3", "2/3", 0.7456], ["Se", "1a", 0, 0, 0.1901], ["Se", "1a", 0, 0, 0.3195], ["Se", "1a", 0, 0, 0.6812], ["Se", "1a", 0, 0, 0.8101], ["Se", "1b", "1/3", "2/3", 0.0647], ["Se", "1b", "1/3", "2/3", 0.9353], ["S", "1b", "1/3", "2/3", 0.4414], ["S", "1b", "1/3", "2/3", 0.5593]], "relaxed_in": "r²SCAN+rVV10", "before_relaxation": {"source": "a calculated one from the Alexandria database", "space_group": "P3m1", "cell": {"a": 3.29, "c": 31.049}, "sites": [["W", "1a", 0, 0, 0], ["W", "1b", "1/3", "2/3", 0.2361], ["Mo", "1a", 0, 0, 0.4649], ["Mo", "1b", "1/3", "2/3", 0.7586], ["Se", "1a", 0, 0, 0.1815], ["Se", "1a", 0, 0, 0.2907], ["Se", "1a", 0, 0, 0.7043], ["Se", "1a", 0, 0, 0.8129], ["Se", "1b", "1/3", "2/3", 0.0546], ["Se", "1b", "1/3", "2/3", 0.9454], ["S", "1b", "1/3", "2/3", 0.4155], ["S", "1b", "1/3", "2/3", 0.5143]]}}, "notes_on_the_results": {"notes": ["With a gap as narrow as this crystal's, r²SCAN+rVV10 can put the wrong valley lowest, as it does in Ge.", "The crystal's relaxation moved far from the starting structure.", "Through its 6 Se, each W shares edges with 6 W. Through its 6 S, Mo1 shares edges with 6 Mo. Through its 6 Se, Mo2 shares edges with 6 Mo.", "The strongest bonds, judged by their lengths, form layers, and the shortest contact between those is Se–S at 3.68 Å.", "Another structure of this formula, one from the Materials Project in space group P3m1 too, lies 4 meV per atom above the crystal, which counts as a tie, and has nearly the same volume.", "No moments survive from a start with parallel spins.", "The band gap is indirect, from Γ to K. The least direct gap lies at K.", "In r²SCAN+rVV10, a gap as narrow as this crystal's is often half the real one, or less."]}, "run_times": {"relaxation_and_ground_state": ["The learned potential PET-MAD, first guess at the structure, which DFT may not use (12 atoms): 24 s on 4 vCPUs (AMD EPYC).", "Our DFT code, r²SCAN+rVV10 single point, 5 runs (12 atoms): from 11 s (64 k-points, light settings) to 28 s (288 k-points) on 4 vCPUs (AMD EPYC), summing to 90 s.", "Our DFT code, r²SCAN+rVV10 relaxation, 3 runs (12 atoms): from 11 s (144 k-points, 4 steps) to 16 s (81 k-points, 8 steps) on 16 vCPUs (AMD EPYC), summing to 39 s.", "Our DFT code, r²SCAN+rVV10 single point with band energies (12 atoms, 144 k-points, bands at 78 k-points): 10 s on 16 vCPUs (AMD EPYC).", "Our DFT code, r²SCAN+rVV10 single point with band energies (12 atoms, 144 k-points, bands at 17 k-points): 23 s on 4 vCPUs (AMD EPYC).", "Our DFT code, r²SCAN+rVV10+SOC single point with band energies (12 atoms, 64 k-points, bands at 9 k-points): 14 s on 16 vCPUs (AMD EPYC).", "Together these used 26 vCPU-minutes."]}}